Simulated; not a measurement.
{"title": "Bi in place of Si, by its depth in H-covered Si(001)-2×1, strained by +3.0% in its plane", "sort": "surface segregation", "process": "epitaxy on Si from the vapour, or its doping, pretreatment or contamination", "equation": "Bi (deep) + Si (shallow) → Bi (shallow) + Si (deep)", "surface": "H-covered Si(001)-2×1, strained by +3.0% in its plane: rows of dimers, eight to a cell. Each dangling bond bears H.", "series": [{"series": "surface segregation, as the dopant changes (crystal: Si; face: (001)-2×1; cover: H; strain: strained by +3.0% in its plane)", "what_changes": "the dopant", "here": "Bi"}, {"series": "surface segregation, as the strain changes (dopant: Bi; crystal: Si; face: (001)-2×1; cover: H)", "what_changes": "the strain", "here": "strained by +3.0% in its plane"}, {"series": "surface segregation, as the cover changes (dopant: Bi; crystal: Si; face: (001)-2×1; strain: strained by +3.0% in its plane)", "what_changes": "the cover", "here": "H"}], "method": {"slab": "The slab has 14 atomic layers, and was built, before its strain, at the bulk's r²SCAN+rVV10 lattice constants. Its lowest two layers are held, as is the underside's ending of H. The top's reconstruction and cover were chosen, and weren't tested against others. The dopant was relaxed from the lattice's sites. No other form, such as an interstitial, was searched for. For this record DFT relaxed all but the 64 held atoms of the slab's 272 (BiSi₂₂₃H₄₈), in a periodic cell of 15.84 by 15.84 Å at 90° (2.51 nm²) that is 32.5 Å high.", "dft": "Plane-wave PAW DFT in our DFT code, with a cutoff of 510 eV (around which the plane waves fade out), the single k-point (0.25, 0.25), Gaussian smearing of 0.02 eV and a dipole correction. Each gas is one molecule in a box, at the same cutoff. Structures were converged on r²SCAN+rVV10's own forces, to 0.03 eV/Å unless a doubt says otherwise, by our optimiser, in which a learned potential only chooses the next point. Each energy is then a single point with a search for lower electronic states, magnetic ones included. The values in HSE06-D3(BJ), rev-vdW-DF2 and RPBE are such single points on r²SCAN+rVV10's structures, and not those methods' own minima or saddles. RPBE has no dispersion term, so can put a state that dispersion binds, as it does a large adsorbed molecule, far too high.", "search": "Each slab was relaxed by DFT from the built lattice, with no search for rebuilt forms, so a lower form may exist."}, "known_errors": ["This sort of step missed our check against measurements. Against 6 measured segregation enthalpies on Si(001) and Ge(001), r²SCAN+rVV10 was off by 0.29 eV on average (53% of their mean size), and too low in 4. On the same structures the error was 0.30 eV (53%) in HSE06-D3(BJ), 0.26 eV (47%) in rev-vdW-DF2, 0.28 eV (51%) in RPBE. Of 9 differences over 0.3 eV between those cases, r²SCAN+rVV10 had the right sign in 8, and was off by 0.39 eV (72%) on average. The references are all one laboratory's, from growth that may not have reached equilibrium, and no compound was checked.", "On our structures, mostly of non-metals, VASP's single points repeated 133 of r²SCAN+rVV10's barriers to 0.008 eV on average (1% of their mean size), and 159 reaction energies to 0.012 eV (1%). A finer k-mesh moved such values by under 0.01 eV on average (under 1%), and by 0.17 eV at most.", "Segregation energies can depend more on the k-mesh than that average, where the dopant gives a carrier. A dopant can also give its carrier to the surface's own states, and its energy then needn't have levelled off by the deep reference's layer.", "Energies are electronic ones, extrapolated to no smearing, with no zero-point, thermal or entropy terms and no spin–orbit coupling. They hold for this slab and coverage, and the slab's size wasn't varied for this case."], "values": [{"quantity": "segregation energy to the top atomic layer", "definition": "The neutral slab's energy with the Bi atom there, less that with it in the ninth atomic layer, so it's negative where the shallower site is favoured. There is one Bi atom to 251 Å² of the face, so neither state is the dilute bulk's. In a covered site the Bi atom starts bonded to that site's H.", "eV": {"r²SCAN+rVV10": 0.3, "HSE06-D3(BJ)": 0.4, "rev-vdW-DF2": 0.23, "RPBE": 0.23}, "agreement": "The slab's 3 methods with dispersion agree on the sign, and span 0.17 eV, or 57% of r²SCAN+rVV10's value. RPBE, without dispersion, has the same sign as r²SCAN+rVV10."}, {"quantity": "segregation energy to the second atomic layer", "definition": "As for the value before, at this site.", "eV": {"r²SCAN+rVV10": -0.24, "HSE06-D3(BJ)": -0.13, "rev-vdW-DF2": -0.28, "RPBE": -0.33}, "agreement": "The slab's 3 methods with dispersion agree on the sign, and span 0.15 eV, or 63% of r²SCAN+rVV10's value. RPBE, without dispersion, has the same sign as r²SCAN+rVV10."}, {"quantity": "segregation energy to the third atomic layer (between the dimer rows)", "definition": "As for the value before, at this site.", "eV": {"r²SCAN+rVV10": -0.27, "HSE06-D3(BJ)": -0.21, "rev-vdW-DF2": -0.27, "RPBE": -0.29}, "agreement": "The slab's 3 methods with dispersion agree on the sign, and span 0.06 eV, or 22% of r²SCAN+rVV10's value. RPBE, without dispersion, has the same sign as r²SCAN+rVV10."}, {"quantity": "segregation energy to the third atomic layer (under a dimer row)", "definition": "As for the value before, at this site.", "eV": {"r²SCAN+rVV10": 0.12, "HSE06-D3(BJ)": 0.16, "rev-vdW-DF2": 0.1, "RPBE": 0.1}, "agreement": "The slab's 3 methods with dispersion agree on the sign, and span 0.06 eV, or 50% of r²SCAN+rVV10's value. RPBE, without dispersion, has the same sign as r²SCAN+rVV10."}, {"quantity": "segregation energy to the fourth atomic layer (between the dimer rows)", "definition": "As for the value before, at this site.", "eV": {"r²SCAN+rVV10": -0.16, "HSE06-D3(BJ)": -0.12, "rev-vdW-DF2": -0.15, "RPBE": -0.14}, "agreement": "The slab's 3 methods with dispersion agree on the sign, and span 0.04 eV, or 25% of r²SCAN+rVV10's value. RPBE, without dispersion, has the same sign as r²SCAN+rVV10."}, {"quantity": "segregation energy to the fourth atomic layer (under a dimer row)", "definition": "As for the value before, at this site.", "eV": {"r²SCAN+rVV10": 0.2, "HSE06-D3(BJ)": 0.19, "rev-vdW-DF2": 0.19, "RPBE": 0.2}, "agreement": "The slab's 3 methods with dispersion agree on the sign, and span 0.01 eV, or 5% of r²SCAN+rVV10's value. RPBE, without dispersion, has the same sign as r²SCAN+rVV10."}, {"quantity": "segregation energy to the sixth atomic layer", "definition": "As for the value before, at this site.", "eV": {"r²SCAN+rVV10": -0.02, "HSE06-D3(BJ)": -0.02, "rev-vdW-DF2": -0.02, "RPBE": -0.01}, "agreement": "The slab's 3 methods with dispersion agree on the sign, and span 0.00 eV."}, {"quantity": "segregation energy to the top atomic layer, with that site's H gone to the gas as ½ H₂", "definition": "The energy of the slab with a bare Bi atom in its top layer and of half a H₂ molecule, less that of the wholly covered slab with the Bi atom in the ninth atomic layer.", "eV": {"r²SCAN+rVV10": -1.38, "HSE06-D3(BJ)": -1.26, "rev-vdW-DF2": -1.46, "RPBE": -1.67}, "agreement": "The slab's 3 methods with dispersion agree on the sign, and span 0.20 eV, or 14% of r²SCAN+rVV10's value. RPBE, without dispersion, has the same sign as r²SCAN+rVV10."}], "notes": ["HSE06-D3(BJ)'s values are less sure, since the program warned of the state “Bi in the top atomic layer”, the state “Bi in the third atomic layer (between the dimer rows)”, the state “Bi in the third atomic layer (under a dimer row)”, the state “Bi in the fourth atomic layer (between the dimer rows)”, the state “Bi in the fourth atomic layer (under a dimer row)”, the state “Bi in the sixth atomic layer” and the state “Bi in the ninth atomic layer” (gap may close).", "In HSE06-D3(BJ) the atoms' moments differ much from r²SCAN+rVV10's in the state “Bi in the fourth atomic layer (under a dimer row)”."], "states": {"about": "All of these are r²SCAN+rVV10's, unless a key names another method. An atom's number is its place in the cell, and a bonded neighbour is any atom within about 1.3 times the sum of the covalent radii, which at a saddle can be a mere contact. Bader's charges are left out where their basins were doubtful, and on a slab with covalent bonds between like atoms, where their signs can mislead. Löwdin's are on another scale, and are too positive by the electrons that their orbitals miss, as their mean shows. Atoms' moments are Hirshfeld's. A slab's gap and edges are those of the whole thin slab at its k-points, surface states and underside included, so they aren't the material's own. Those points omit Γ, so they can overstate even the slab's gap, and serve only to compare states. Where a molecule has no bound empty level, its LUMO is a state of its box. The dipole is the whole cell's, and is positive where its positive end is on top.", "each": [{"state": "Bi in the top atomic layer", "formula": "BiSi₂₂₃H₄₈", "forms_relaxed_by_dft": 1, "bonded_neighbours_Å": {"Bi11": "H271 1.79, Si23 2.70, Si27 2.70, Si12 2.73"}, "loewdin_charges_e": {"Bi11": 0.37, "mean of all atoms": 0.04}, "moments_muB": {"cell": 0.96}, "gap_eV": {"r²SCAN+rVV10": 0.06, "HSE06-D3(BJ)": 0.15}, "band_edges_from_the_vacuum_eV": {"HSE06-D3(BJ)": {"highest_filled": -3.74, "lowest_empty": -3.59}}, "dipole_e_Å": 0.46, "positions_Å": "Bi11 8.66 7.92 24.18; Si12 11.39 7.92 24.05; Si23 8.01 5.70 22.79; Si27 8.01 10.13 22.79; H271 8.16 7.92 25.90"}, {"state": "Bi in the second atomic layer", "formula": "BiSi₂₂₃H₄₈", "forms_relaxed_by_dft": 1, "bonded_neighbours_Å": {"Bi23": "Si39 2.70, Si11 2.73, Si7 2.73, Si38 2.76"}, "loewdin_charges_e": {"Bi23": 0.21, "mean of all atoms": 0.04}, "moments_muB": {"cell": 1.0, "Si11": 0.12, "Si7": 0.12, "Si38": 0.11}, "gap_eV": {"r²SCAN+rVV10": 0.14, "HSE06-D3(BJ)": 0.3}, "band_edges_from_the_vacuum_eV": {"r²SCAN+rVV10": {"highest_filled": -4.04, "lowest_empty": -3.89}, "HSE06-D3(BJ)": {"highest_filled": -4.01, "lowest_empty": -3.71}}, "dipole_e_Å": 0.23, "positions_Å": "Si7 8.89 3.62 24.27; Si11 8.89 8.26 24.27; Bi23 7.91 5.94 23.22; Si38 5.70 5.94 21.56; Si39 9.95 5.94 21.45"}, {"state": "Bi in the third atomic layer (between the dimer rows)", "formula": "BiSi₂₂₃H₄₈", "forms_relaxed_by_dft": 1, "bonded_neighbours_Å": {"Bi38": "Si54 2.70, Si22 2.70, Si58 2.70, Si23 2.70"}, "loewdin_charges_e": {"Bi38": 0.28, "mean of all atoms": 0.04}, "moments_muB": {"cell": 0.96}, "gap_eV": {"r²SCAN+rVV10": 0.06, "HSE06-D3(BJ)": 0.15}, "band_edges_from_the_vacuum_eV": {"HSE06-D3(BJ)": {"highest_filled": -3.83, "lowest_empty": -3.69}}, "dipole_e_Å": 0.32, "positions_Å": "Si22 3.56 5.94 23.07; Si23 8.31 5.94 23.07; Bi38 5.94 5.94 21.78; Si54 5.94 3.75 20.21; Si58 5.94 8.13 20.21"}, {"state": "Bi in the third atomic layer (under a dimer row)", "formula": "BiSi₂₂₃H₄₈", "forms_relaxed_by_dft": 1, "bonded_neighbours_Å": {"Bi39": "Si55 2.63, Si59 2.63, Si23 2.67, Si24 2.67"}, "loewdin_charges_e": {"Bi39": 0.3, "mean of all atoms": 0.04}, "moments_muB": {"cell": 0.97}, "gap_eV": {"r²SCAN+rVV10": 0.06, "HSE06-D3(BJ)": 0.15}, "band_edges_from_the_vacuum_eV": {"HSE06-D3(BJ)": {"highest_filled": -3.85, "lowest_empty": -3.7}}, "dipole_e_Å": 0.3, "positions_Å": "Si23 7.89 5.94 23.09; Si24 11.91 5.94 23.09; Bi39 9.90 5.94 21.34; Si55 9.90 3.71 19.95; Si59 9.90 8.17 19.95"}, {"state": "Bi in the fourth atomic layer (between the dimer rows)", "formula": "BiSi₂₂₃H₄₈", "forms_relaxed_by_dft": 1, "bonded_neighbours_Å": {"Bi58": "Si74 2.68, Si75 2.68, Si42 2.68, Si38 2.68"}, "loewdin_charges_e": {"Bi58": 0.29, "mean of all atoms": 0.04}, "gap_eV": {"r²SCAN+rVV10": 0.02, "HSE06-D3(BJ)": 0.09}, "dipole_e_Å": 0.33, "positions_Å": "Si38 5.94 5.72 21.88; Si42 5.94 10.12 21.88; Bi58 5.94 7.92 20.35; Si74 3.80 7.92 18.74; Si75 8.08 7.92 18.74"}, {"state": "Bi in the fourth atomic layer (under a dimer row)", "formula": "BiSi₂₂₃H₄₈", "forms_relaxed_by_dft": 1, "bonded_neighbours_Å": {"Bi59": "Si43 2.62, Si39 2.62, Si76 2.63, Si75 2.63"}, "loewdin_charges_e": {"Bi59": 0.29, "mean of all atoms": 0.04}, "gap_eV": {"r²SCAN+rVV10": 0.01, "HSE06-D3(BJ)": 0.1}, "band_edges_from_the_vacuum_eV": {"HSE06-D3(BJ)": {"highest_filled": -3.78, "lowest_empty": -3.68}}, "dipole_e_Å": 0.31, "positions_Å": "Si39 9.90 5.72 21.53; Si43 9.90 10.11 21.53; Bi59 9.90 7.92 20.09; Si75 7.63 7.92 18.76; Si76 12.16 7.92 18.76"}, {"state": "Bi in the sixth atomic layer", "formula": "BiSi₂₂₃H₄₈", "forms_relaxed_by_dft": 1, "bonded_neighbours_Å": {"Bi87": "Si102 2.64, Si75 2.65, Si71 2.65, Si103 2.67"}, "loewdin_charges_e": {"Bi87": 0.29, "mean of all atoms": 0.04}, "moments_muB": {"cell": 0.81}, "gap_eV": {"r²SCAN+rVV10": 0.04, "HSE06-D3(BJ)": 0.12}, "band_edges_from_the_vacuum_eV": {"HSE06-D3(BJ)": {"highest_filled": -3.85, "lowest_empty": -3.73}}, "dipole_e_Å": 0.18, "positions_Å": "Si71 7.87 3.74 19.05; Si75 7.87 8.13 19.05; Bi87 7.87 5.94 17.56; Si102 5.70 5.94 16.06; Si103 10.13 5.94 16.13"}, {"state": "Bi in the ninth atomic layer", "formula": "BiSi₂₂₃H₄₈", "forms_relaxed_by_dft": 1, "bonded_neighbours_Å": {"Bi139": "Si122 2.65, Si151 2.65, Si155 2.65, Si123 2.66"}, "loewdin_charges_e": {"Bi139": 0.28, "mean of all atoms": 0.04}, "moments_muB": {"cell": 0.9}, "gap_eV": {"r²SCAN+rVV10": 0.05, "HSE06-D3(BJ)": 0.13}, "band_edges_from_the_vacuum_eV": {"HSE06-D3(BJ)": {"highest_filled": -3.9, "lowest_empty": -3.77}}, "dipole_e_Å": 0.04, "positions_Å": "Si122 5.70 7.92 15.05; Si123 10.14 7.92 15.11; Bi139 7.93 7.92 13.62; Si151 7.92 5.73 12.12; Si155 7.92 10.11 12.12"}, {"state": "Bi in the top atomic layer, without that site's H", "formula": "BiSi₂₂₃H₄₇", "forms_relaxed_by_dft": 1, "bonded_neighbours_Å": {"Bi11": "Si23 2.72, Si27 2.72, Si12 2.76"}, "loewdin_charges_e": {"Bi11": 0.14, "mean of all atoms": 0.04}, "gap_eV": {"r²SCAN+rVV10": 1.06, "HSE06-D3(BJ)": 1.48}, "band_edges_from_the_vacuum_eV": {"r²SCAN+rVV10": {"highest_filled": -4.95, "lowest_empty": -3.89}, "HSE06-D3(BJ)": {"highest_filled": -5.16, "lowest_empty": -3.68}}, "dipole_e_Å": 0.19, "positions_Å": "Bi11 8.53 7.92 24.62; Si12 11.24 7.92 24.10; Si23 8.04 5.89 22.88; Si27 8.04 9.95 22.88"}, {"state": "H₂ in the gas", "formula": "H₂", "bonded_neighbours_Å": {"H1": "H2 0.74"}, "loewdin_charges_e": {"H1": 0.04, "mean of all atoms": 0.04}, "homo_lumo_gap_eV": {"r²SCAN+rVV10": 10.91, "HSE06-D3(BJ)": 11.48}}]}, "run_times": ["a run of our DFT code that needed more memory, 9 runs (271 to 272 atoms): 414 to 1,959 s each on 16 vCPUs (AMD EPYC, Intel Xeon).", "r²SCAN+rVV10 relaxation in our DFT code, with the learned potential PET-MAD choosing the steps, 8 runs (272 atoms): 338 to 1,001 s each on 32 vCPUs (AMD EPYC, Intel Xeon).", "r²SCAN+rVV10 single point in our DFT code, with a search for lower electronic states, 9 runs (271 to 272 atoms): 476 to 2,793 s each on 16 vCPUs (AMD EPYC, Intel Xeon, Intel Xeon 6975P-C, Intel Xeon Platinum 8259CL).", "r²SCAN+rVV10 relaxation in our DFT code, with the learned potential PET-MAD choosing the steps (271 atoms): 483 s on 16 vCPUs (Intel Xeon).", "r²SCAN+rVV10 relaxation of a molecule in our DFT code, with the learned potential PET-MAD choosing the steps (2 atoms): 15 s on 8 vCPUs (AMD EPYC).", "r²SCAN+rVV10 single point of a molecule in our DFT code, with a search for lower electronic states (2 atoms): 18 s on 8 vCPUs (AMD EPYC).", "rev-vdW-DF2 single point in our DFT code, with a search for lower electronic states, 9 runs (271 to 272 atoms): 156 to 1,419 s each on 16 vCPUs (AMD EPYC, Intel Xeon).", "RPBE single point in our DFT code, with a search for lower electronic states, 9 runs (271 to 272 atoms): 290 to 1,620 s each on 16 vCPUs (AMD EPYC, Intel Xeon).", "HSE06-D3(BJ) single point in our DFT code, with a search for lower electronic states, 5 runs (271 to 272 atoms): 36 to 47 s each on one H100.", "HSE06-D3(BJ) single point in our DFT code, with a search for lower electronic states, 4 runs (272 atoms): 801 to 1,477 s each on 32 vCPUs (AMD EPYC, Intel Xeon).", "rev-vdW-DF2 single point of a molecule in our DFT code, with a search for lower electronic states (2 atoms): 9 s on 8 vCPUs (AMD EPYC).", "RPBE single point of a molecule in our DFT code, with a search for lower electronic states (2 atoms): 6 s on 8 vCPUs (AMD EPYC).", "HSE06-D3(BJ) single point of a molecule in our DFT code, with a search for lower electronic states (2 atoms): 9 s on 8 vCPUs (AMD EPYC).", "ωB97M-V single point of a molecule in our DFT code, with a search for lower electronic states (2 atoms): 22 s on 8 vCPUs (AMD EPYC)."]}